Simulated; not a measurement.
{"formula": "LaZrS3", "space_group": "Pnma", "property": "plasma frequency and Fermi velocity", "method": {"name": "r²SCAN", "program": "The DFT code and BoltzTraP2 26.3.1", "known_error": "In our tests on 28 metals, its plasma frequencies missed the measured ones by 13% in the median and were mostly too high, most of all in the magnets Fe and FeSn, at 1.7 and 2.6 times the measured."}, "notes": ["BoltzTraP2 interpolated the bands from 975 irreducible k-points. The sums over the Fermi surface are at 300 K, without spin–orbit coupling. The plasma frequency is Drude's, unscreened. All electrons are taken to have one mean free path λ, which isn't calculated. Correlations that make electrons heavier are left out.", "These are the figures of the magnetic order that is given, and can change much with that order."], "caution": "Some of these results are doubtful; see the notes after them.", "values": {"plasma_frequency_eV": 1.44, "rms_fermi_velocity_1e5_m_per_s": 2.48, "resistivity_times_mean_free_path_1e-16_ohm_m2": 68.3, "lowest_plasma_frequency_eV": 0.35, "highest_plasma_frequency_eV": 2.09, "resistivity_times_mean_free_path_along_best_axis_1e-16_ohm_m2": 32.3, "resistivity_times_mean_free_path_along_worst_axis_1e-16_ohm_m2": 660}, "structure": {"cell": {"a": 8.286, "b": 3.864, "c": 13.597}, "sites": [["La", "4c", 0.0769, 0.25, 0.173], ["Zr", "4c", 0.343, 0.25, 0.9484], ["S", "4c", 0.196, 0.25, 0.7837], ["S", "4c", 0.3416, 0.25, 0.5139], ["S", "4c", 0.475, 0.25, 0.1164]], "relaxed_in": "r²SCAN", "starting_structure": "a calculated one from the Alexandria database"}, "ground_state": {"method": "r²SCAN", "program": "dft", "energy_above_hull_meV_per_atom": 53, "magnetic_order": "antiferromagnetic"}, "notes_on_the_results": {"notes": ["The plasma frequency is 2.09 eV along b, 1.32 along a and 0.35 along c, with a root mean square of 1.44. On their own k-mesh, these sums have 0.28 states per eV and atom at the Fermi level.", "The resistivity times λ is 32.3 × 10⁻¹⁶ Ω m² along b, 87.3 along a and 660 along c, with a harmonic mean of 68.3.", "In this method it has few carriers, whose number rests on a slight overlap of the bands, so these figures are only rough.", "The remaining notes are on the crystal's structure and ground state.", "DFT often gives a metal weak moments that the real one lacks, so this one's may not be real."]}, "run_times": {"this_property": ["r²SCAN single point with band energies, 8 runs (20 atoms, 210 k-points, spin-polarised): from 61 s (bands at 56 k-points) to 3.3 min (bands at 320 k-points) on 16 vCPUs (Intel Xeon), summing to 18 min.", "BoltzTraP2, band interpolation and Boltzmann transport, 4 runs (20 atoms, 14 bands): from 2 s (56 irreducible k-points) to 7 s (975 irreducible k-points) on 4 vCPUs (AMD EPYC), summing to 13 s.", "Together these used 4.9 vCPU-hours."]}}